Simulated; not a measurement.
{"formula": "Cs6HgCl8", "space_group": "R-3", "property": "effective masses", "method": {"name": "r²SCAN+rVV10 without spin–orbit coupling or phonons, as the bare bands' conductivity masses, averaged over each edge's carriers at 300 K", "program": "The DFT code and BoltzTraP2 26.3.1"}, "notes": ["A carrier's mass is the harmonic mean over directions.", "The distance to the next band is the least at one k-point, among the states within 0.1 eV of the edge.", "A density-of-states mass gives the effective density of states at 300 K, and can lie under the conductivity mass where a band isn't parabolic.", "Spin–orbit coupling on its heavy atoms can change the masses markedly.", "Spin–orbit coupling splits a degenerate valence top, and can make the holes' density-of-states mass lighter.", "Values are capped at 50 mₑ. A heavier mass is only rough, and the interpolation's noise can make it far too light.", "Coordinates of k are in the reciprocal axes of the conventional cell.", "The remaining notes are on the crystal's structure and ground state.", "The gap of a halide in r²SCAN+rVV10 is typically 25 to 35% too narrow, by our tests."], "caution": "Some of these results are doubtful; see the notes after them.", "structure": {"cell": {"a": 9.794, "c": 19.684}, "sites": [["Cs", "18f", 0.02, 0.4099, 0.9162], ["Hg", "3a", 0, 0, 0], ["Cl", "6c", 0, 0, 0.3473], ["Cl", "18f", 0.009, 0.2339, 0.0777]], "relaxed_in": "r²SCAN+rVV10", "starting_structure": "a calculated one from the Alexandria database"}, "values": {"electron_mass_mₑ": 4.1, "electron_masses_by_direction_mₑ": {"in the ab plane": 5.1, "along c": 3.0}, "electron_density_of_states_mass_mₑ": 2.5, "effective_density_of_conduction_states_at_300_K_per_cm3": 1e+20, "conduction_bottom_at": "Γ", "distance_to_the_next_conduction_band_eV": 2.06, "hole_mass_mₑ": "over 50", "hole_masses_by_direction_mₑ": {"in the ab plane": "over 50", "along c": 50}, "hole_density_of_states_mass_mₑ": 27, "effective_density_of_valence_states_at_300_K_per_cm3": 3.6e+21, "valence_top_at": "zone-boundary point k = (0, 0, 1.5)", "distance_to_the_next_valence_band_eV": 0.0}, "ground_state": {"method": "r²SCAN+rVV10", "program": "dft", "energy_above_hull_meV_per_atom": 41, "magnetic_order": "none"}, "notes_on_the_results": {"notes": ["Holes, whose edge lies at the zone-boundary point k = (0, 0, 1.5): 53 mₑ in the ab plane and 49.7 along c, with a harmonic mean of 52. Their density-of-states mass, with all bands and valleys, is 27.3 mₑ. Two bands meet at the edge, to within 5 meV.", "The interpolation failed our checks on a uniform k-mesh of 125 points, so these masses are from one of 324, with any finer points near the band edges."], "on_the_method": {"known_error": "We have no test on bands as narrow as its electrons' and holes', whose masses depend strongly on the functional, and whose real carriers often hop as small polarons."}}, "run_times": {"this_property": ["r²SCAN+rVV10 single point with band energies, 9 runs (15 atoms, 3×3×3 k-mesh): from 9 s (bands at 27 k-points) to 55 s (bands at 320 k-points) on 16 vCPUs (Intel Xeon), summing to 4.3 min.", "r²SCAN+rVV10 single point with band energies, 3 runs (15 atoms, 3×3×3 k-mesh): from 9 s to 14 s (both of those: bands at 1 k-point) on 4 vCPUs (Intel Xeon), summing to 36 s.", "BoltzTraP2, band interpolation and Boltzmann transport, 2 runs (15 atoms, 10 bands): 4 s (63 irreducible k-points) and 6 s (441 irreducible k-points) on 4 vCPUs (Intel Xeon).", "Together these used 71 vCPU-minutes."]}}